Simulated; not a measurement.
{"formula": "Pd12In3Sn", "space_group": "P4/mmm", "property": "relaxed structure and formation energy", "method": {"name": "r²SCAN", "program": "dft", "known_error": "On alloys and other crystals with few anions or none in our tests, it missed measured formation enthalpies by 0.05 eV per atom and volumes by 1.5% on average. Its competing phases and elements may have used any of our builds. Put on one zero, their energies agreed within 0.13 meV per atom in nine of ten, but about one magnetic run in fifty ended in another state."}, "notes": ["A learned potential took the relaxation's first steps, and DFT finished it. No distortion of lower symmetry was looked for, except any that an order of spins or orbitals brings, so the crystal may be unstable against one.", "The values with spin–orbit coupling rest on a further run, with no atom moved. All the others leave it out.", "The hull is built from a list of measured and predicted phases of these elements, in the same method. Most of those were relaxed by a learned potential and then loosely by DFT, which in a few left the potential's cell as it was.", "In our tests the cohesive energies of 22 transition metals missed by 0.4 eV per atom on average, and a compound carries its elements' errors in proportion.", "The states at the Fermi level are averaged over about 0.1 eV.", "A label such as Pd1 counts that element's sites, in the structure's order.", "The formation energy is relative to fcc Pd (ferromagnetic in r²SCAN, unlike the real metal; the moments lower that metal by about 10 meV per Pd atom), tetragonal In and grey Sn.", "Our list of phases has no other structure of this formula, so none was compared.", "r²SCAN puts grey tin, the reference for Sn, about 0.1 eV per atom too far below white tin, the metal (against the real difference in Mehl et al., arXiv:2010.07168). So a metal's formation energy can be about 0.1 eV too high for each Sn atom, as our fit to measured intermetallics also finds, with a wide scatter. That changes its energy above the hull only where elemental Sn is a competing phase."], "structure": {"cell": {"a": 4.004, "c": 15.966}, "sites": [["Pd", "1a", 0, 0, 0], ["Pd", "1b", 0, 0, 0.5], ["Pd", "2g", 0, 0, 0.2509], ["Pd", "4i", 0, 0.5, 0.125], ["Pd", "4i", 0, 0.5, 0.376], ["In", "1c", 0.5, 0.5, 0], ["In", "2h", 0.5, 0.5, 0.2495], ["Sn", "1d", 0.5, 0.5, 0.5]], "relaxed_in": "r²SCAN", "before_relaxation": {"source": "a calculated one from the Alexandria database", "space_group": "P4/mmm", "cell": {"a": 4.043, "c": 16.121}, "sites": [["Pd", "1a", 0, 0, 0], ["Pd", "1b", 0, 0, 0.5], ["Pd", "2g", 0, 0, 0.251], ["Pd", "4i", 0, 0.5, 0.125], ["Pd", "4i", 0, 0.5, 0.376], ["In", "1c", 0.5, 0.5, 0], ["In", "2h", 0.5, 0.5, 0.2494], ["Sn", "1d", 0.5, 0.5, 0.5]]}}, "values": {"formation_energy_eV_per_atom": -0.478, "energy_above_hull_meV_per_atom": 24, "cohesive_energy_eV_per_atom": 4.21, "band_gap_eV": 0.0, "states_at_fermi_level_per_eV_per_atom": 0.68, "unenhanced_sommerfeld_coefficient_mJ_per_K2_per_mol_of_atoms": 1.61, "density_g_per_cm3": 11.29, "volume_Å3_per_atom": 16.0, "magnetic_order": "none", "formation_energy_with_spin_orbit_eV_per_atom": -0.475, "band_gap_with_spin_orbit_eV": 0.0, "states_at_fermi_level_with_spin_orbit_per_eV_per_atom": 0.68, "dimensions_of_bonding": 3, "is_polar": false, "nearest_neighbours_Å": {"Pd–In": 2.82, "Pd–Pd": 2.82, "Pd–Sn": 2.82}, "neighbours": {"Pd1, Pd3 and Pd4": "8 Pd at 2.83 to 2.84 Å and 4 In at 2.82 to 2.83 Å [cuboctahedron]", "Pd2": "8 Pd at 2.82 Å and 4 Sn at 2.83 Å [cuboctahedron]", "Pd5": "8 Pd (2 at 2.82 and 6 at 2.83 Å), 2 Sn at 2.82 Å and 2 In at 2.84 Å [cuboctahedron]", "In1 and In2": "12 Pd at 2.82 to 2.84 Å [cuboctahedron]", "Sn": "12 Pd (8 at 2.82 and 4 at 2.83 Å) [cuboctahedron]"}, "shortest_distances_of_other_pairs_Å": {"In–In": 3.98, "In–Sn": 4.0}, "lowest_mixture_of_other_formulas": [{"formula": "Pd3In", "space_group": "I4/mmm", "share_of_atoms": 0.75, "formation_energy_eV_per_atom": -0.503, "structure_is_from": "the Materials Project"}, {"formula": "Pd3Sn", "space_group": "Pm-3m", "share_of_atoms": 0.25, "formation_energy_eV_per_atom": -0.5, "structure_is_from": "the Materials Project"}], "energy_above_that_mixture_meV_per_atom": 24}, "notes_on_the_results": {"notes": ["The relaxed crystal is itself among the listed phases, one from Alexandria.", "No lower state came from starting with parallel spins."]}, "run_times": {"relaxation_and_ground_state": ["The learned potential PET-MAD, first guess at the structure, which DFT may not use (16 atoms): 9 s on 4 vCPUs (AMD EPYC).", "r²SCAN single point, 2 runs (16 atoms): 20 s (32 k-points, spin-polarised) and 24 s (243 k-points, light settings) on 4 vCPUs (Intel Xeon).", "r²SCAN single point, 3 runs (16 atoms): from 7 s (243 k-points, spin-polarised, light settings) to 25 s (864 k-points) on 16 vCPUs, summing to 51 s.", "r²SCAN relaxation (16 atoms, 196 k-points, 4 steps): 16 s on 16 vCPUs (Intel Xeon).", "r²SCAN single point with band energies (16 atoms, 196 k-points, bands at 103 k-points): 11 s on 16 vCPUs (AMD EPYC).", "r²SCAN single point with density of states (16 atoms, 98 k-points, 784-point k-mesh for the density of states): 19 s on 16 vCPUs (Intel Xeon).", "r²SCAN+SOC single point with density of states (16 atoms, 98 k-points, 784-point k-mesh for the density of states): 50 s on 16 vCPUs (Intel Xeon).", "Together these used 43 vCPU-minutes."]}}